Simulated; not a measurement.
{"formula": "CsSnI3", "space_group": "Pnma", "property": "an insulator's quasiparticle gap, as photoemission measures it", "method": {"name": "a repeat of G₀W₀, starting from the crystal as relaxed in r²SCAN+rVV10", "program": "VASP 6.6.1", "settings": {"start": "r²SCAN"}, "as_run": ["VASP couldn't repeat G₀W₀ from r²SCAN. Its runs for the basis gave no result. GW on this cell needed more memory than we give it."], "the_first_calculation_in_general": "One step of many-body perturbation theory corrects a starting functional's band edges for screened exchange and correlation. Excitons, phonons and spin–orbit coupling, which usually lower absorption edges, are left out. Started from r²SCAN it averaged 0.1 eV above 24 simple solids' measured gaps, and started from HSE06 0.3, scattering by 0.2. From r²SCAN, shallow filled d levels left gaps too narrow, by 1.4 eV in CuCl and 0.5 in ZnO, probably partly because our basis is incomplete. Our DFT code calculates the quasiparticle levels. Our own scripts extrapolate them in plane waves and k-points, interpolate the corrections onto the crystal's denser bands, and for heavy atoms may estimate spin–orbit coupling from its effect in r²SCAN.", "caveats": ["Two forms have this group. This is the yellow one, and the black perovskite is calculated apart."]}, "structure": {"cell": {"a": 10.393, "b": 4.711, "c": 17.707}, "sites": [["Cs", "4c", 0.0856, 0.25, 0.1694], ["Sn", "4c", 0.3442, 0.25, 0.9383], ["I", "4c", 0.204, 0.25, 0.791], ["I", "4c", 0.3349, 0.25, 0.4993], ["I", "4c", 0.4678, 0.25, 0.1183]], "relaxed_in": "r²SCAN+rVV10", "starting_structure": "a measured one from the Crystallography Open Database"}, "values": {}, "notes_on_the_results": {"notes": ["VASP couldn't repeat G₀W₀ from r²SCAN. Its runs for the basis gave no result. GW on this cell needed more memory than we give it.", "On its main run's k-points VASP gives 3.44 eV and our DFT code 3.45. VASP's figure is set aside, since the two codes' PAW files differ in so small a basis."]}, "run_times": {"this_calculation": ["VASP, G₀W₀@r²SCAN quasiparticle energies with their ground state (20 atoms, 2 k-points, 2,160 bands, 100 eV screening cutoff): 76 min on 60 vCPUs (AMD EPYC).", "VASP, G₀W₀@r²SCAN quasiparticle energies with their ground state, out of memory (20 atoms, 2 k-points, 165 eV screening cutoff): 96 s on 60 vCPUs (Intel Xeon).", "Together these used 78 vCPU-hours."]}}